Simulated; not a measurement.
{"molecule": "Ge(vinyl)", "what": "The cross section and rate for the ionisation of vinylgermanium by electrons, with its polarisability, in the gas", "formula": "C2H3Ge", "ligands": {"vinyl": "vinyl"}, "about": "Each species is calculated as one molecule in vacuum, in its lowest form found. Molecules are chosen to fill series, and some have never been made.", "series": ["The ions of M(vinyl), in the gas", "The ions of GeX, in the gas", "The ions of GeHₙ(vinyl), in the gas", "The ions of GeMeₙ(vinyl), in the gas", "The ions of Ge(vinyl)ₙ, in the gas"], "method": {"structure": "The lowest form found of the neutral, a doublet, from starts that the learned potential OrbMol-v2 proposed. It was relaxed in ωB97X-D3(BJ), in PySCF.", "cross_section": "The binary-encounter-Bethe (BEB) model of Kim and Rudd (Phys. Rev. A 50, 3954), a formula with no fitted constant, on the binding and kinetic energies of Hartree–Fock orbitals from PySCF 2.15.1. Those are in def2-TZVP. The level with the largest share (96%) of the orbital that ωB97X-D3(BJ)'s ion lacks is moved to ωB97M-V's vertical ionisation energy, as is any that lies above that, and the others keep Hartree–Fock's energies, which are often too deep. The rates depend strongly on those levels, so they're rougher than the peak. It's the total over all the ions that a collision gives, but leaves out excitation followed by autoionisation. Orbitals of like energies are listed together. Atoms beyond Ne have that basis uncontracted, and SBKJC core potentials, after Huo and Kim (Chem. Phys. Lett. 319, 576). Ionisation from those cores is left out.", "on_G₀W₀'s_levels": "The same sum, on ωB97X-D3(BJ)'s orbitals in that basis, with their binding energies from PySCF's G₀W₀ (density-fitted, by analytic continuation), and with no level moved. Each estimates a band of the photoelectron spectrum, without spin–orbit coupling, though beyond about 20 eV a real band often breaks up into satellites. Levels that DFT puts deeper than 40 eV only keep DFT's energies, and are marked so. A level's make-up is Löwdin's, in the free atoms' orbitals. Each spin has levels of its own, which only roughly stand for the ion's multiplets.", "dipole_and_polarisability": "ωB97M-V without its VV10 term, in PySCF, with all electrons in x2c-TZVPPall and diffuse functions. The polarisability is the electronic part alone, from the dipole in small static fields."}, "checks_against_measurements": ["On 13 measured peak cross sections of main-group molecules (etchants, CO2 and halides of Si, Ga, Ge and Sn), BEB on Hartree–Fock's levels is off by a mean of 1.54 Å² (20.6%), and it misses the limits that were set beforehand (20% in values, 50% in their differences, and 85% of those with the right sign). Its mean signed error is -9.8%, and its largest is 3.71 Å². Its differences between related molecules are 38% off, and 10 of the 11 that are clearly not zero have the right sign. On those 13, BEB on G₀W₀'s levels is off by 22.7%, and misses the limits too. On 7 more (alcohols, oxides of nitrogen and C2H2), which are too few to judge, the two are off by 12.5% and 20.6%, or 16.1% and 19.5% with a rough value for SiMe4.", "The rates, and the cross sections away from the peak, aren't checked.", "On 240 measured photoelectron bands up to 20 eV, of 50 small closed-shell molecules with no metal (matched in order), G₀W₀ is off by a mean of 0.24 eV (1.6%) and at most 1.0 eV, which passes the limit of 3% that was set beforehand. On 58 measured first bands of closed shells, many with heavy atoms, G₀W₀ is off by a mean of 0.15 eV (1.3%) and at most 0.5 eV, which passes the limit of 3% that was set beforehand. Radicals' aren't checked.", "On 16 measured polarisabilities (of hydrides, halides, three metallocenes and OsO4), ωB97M-V is off by a mean of 0.31 Å³ (3.6%), which passes the limit of 6% that was set beforehand, as do its trends. It had no case like this one, so this counts as unchecked."], "vertical_ionisation_energy_eV": {"ωB97M-V": 6.9, "PBE0-D3(BJ)": 7.01, "r²SCAN-D4": 7.12, "B2GP-PLYP-D3(BJ)": 6.93, "CCSD(T)": 7.01}, "Hartree–Fock_orbitals_[binding_eV,kinetic_eV,electrons]": [[7.2, 12.1, 1, "moved to the ionisation energy"], [9.6, 20.3, 1], [10.0, 22.6, 1], [10.6, 24.5, 1], [10.8, 24.5, 1], [14.3, 23.7, 1], [14.8, 26.8, 1], [16.0, 30.8, 1], [16.5, 28.8, 1], [17.7, 22.2, 1], [18.3, 19.5, 1], [21.4, 31.8, 2], [28.2, 39.9, 2], [305.7, 435.9, 4]], "BEB_cross_section_Å²": {"8 eV": 0.307, "10 eV": 0.865, "12 eV": 1.8, "15 eV": 3.12, "20 eV": 5.07, "30 eV": 7.55, "50 eV": 9.1, "70 eV": 9.09, "100 eV": 8.43, "200 eV": 6.28, "500 eV": 3.52, "1000 eV": 2.09}, "its_peak": {"eV": 58, "Å²": 9.18}, "BEB_rate_coefficient_for_Maxwellian_electrons_m³_per_s": {"kT = 2 eV": {"value": 1.1e-15, "with_the_methods'_highest_and_lowest_ionisation_energies": [9.4e-16, 1.1e-15]}, "kT = 3 eV": {"value": 5.2e-15, "with_the_methods'_highest_and_lowest_ionisation_energies": [4.8e-15, 5.2e-15]}, "kT = 5 eV": {"value": 2.2e-14, "with_the_methods'_highest_and_lowest_ionisation_energies": [2.1e-14, 2.2e-14]}, "kT = 10 eV": {"value": 8.5e-14, "with_the_methods'_highest_and_lowest_ionisation_energies": [8.3e-14, 8.5e-14]}}, "on_G₀W₀'s_levels": {"G₀W₀_levels_[binding_eV,kinetic_eV,electrons,make-up]": [[7.0, 12.6, 1, "92% Ge 4p"], [9.5, 22.7, 1, "36% Ge 4p, 29% C 2p"], [9.8, 23.9, 1, "34% Ge 4p, 34% C 2p"], [10.6, 25.9, 2, "92% C 2p"], [13.7, 27.4, 2, "48% C 2p, 33% H 1s"], [14.8, 29.4, 1, "59% C 2p, 20% Ge 4s"], [15.1, 28.6, 1, "57% C 2p, 20% H 1s"], [16.5, 20.2, 2, "56% C 2p, 24% Ge 4s"], [19.2, 32.0, 2, "32% C 2s, 29% C 2p"], [24.3, 40.3, 2, "65% C 2s"], [279.7, 435.4, 4, "99% C 1s", "DFT's"]], "BEB_cross_section_Å²": {"8 eV": 0.257, "10 eV": 0.817, "12 eV": 1.75, "15 eV": 3.11, "20 eV": 5.27, "30 eV": 7.99, "50 eV": 9.62, "70 eV": 9.61, "100 eV": 8.92, "200 eV": 6.64, "500 eV": 3.71, "1000 eV": 2.21}, "its_peak": {"eV": 58, "Å²": 9.71}, "BEB_rate_coefficient_for_Maxwellian_electrons_m³_per_s": {"kT = 2 eV": 1e-15, "kT = 3 eV": 5.1e-15, "kT = 5 eV": 2.3e-14, "kT = 10 eV": 8.9e-14}, "agreement": "Its first level, at 7.02 eV, is 2% above ωB97M-V's vertical ionisation energy without its spin–orbit shift. Its peak is 6% above that on Hartree–Fock's levels, and its rate at kT = 3 eV is 2% below theirs."}, "in_ωB97M-V": {"dipole_moment_D": 0.84, "mean_polarisability_Å³": 10.4}, "atoms_in_ωB97X-D3(BJ)_Å": "Ge 0.000 0.000 0.000; C -1.332 -0.318 -2.465; C -0.772 0.614 -1.684; H -1.608 -0.131 -3.501; H -1.532 -1.322 -2.094; H -0.606 1.606 -2.102", "run_times": ["ωB97X-D3(BJ) relaxations of a neutral species, with its vibrations, and its single points in four functionals and with spin–orbit coupling, and its ions at that structure, its Hartree–Fock orbitals and its dipole in small fields, in PySCF (6 atoms): 605 s on 4 vCPUs (AMD EPYC).", "ωB97X-D3(BJ) single points of a neutral and its cation, with the neutral's Hartree–Fock orbitals and G0W0 levels, in PySCF (6 atoms): 43 s on 4 vCPUs (Intel Xeon)."]}